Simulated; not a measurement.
{"formula": "LaYPt4Sn2", "space_group": "P-6m2", "property": "optical response and colour of a metal", "method": {"name": "r²SCAN", "program": "dft", "known_error": "In our tests on 21 metals, its reflectance near 633 nm missed the measured one by 4 percentage points in the median, but by 19 to 28 in copper, TiN and AuAl₂, and in an earlier test by 38 in VN."}, "notes": ["The spectrum is that of independent particles, without local fields or spin–orbit coupling. The free electrons' damping isn't calculated, but taken as 0.1 eV. The transitions between bands are smeared by 0.1 eV, and their lifetimes, which would smooth peaks and dips, are left out.", "A reflectance is a flat surface's at normal incidence, and the colour is that of its mirror reflection in daylight. They and ε are means over polarisations. The film is free-standing and has that mean ε, and the sunlight is AM1.5G. The sphere is far smaller than the wavelength, and a value for a range is a mean over photon energy.", "r²SCAN misplaces the f levels of La, so the transitions from or to them are unreliable.", "The lowest plasmon is taken as the first energy at which ε₁ rises through zero with an ε₂ under 2, or under 5 if that zero is sharp. The strongest peak of energy loss can lie far higher. Over 8 eV ε₁ often grazes zero, so the plasmon can be many eV wide, and another zero could have counted. Its energy hasn't been tested against measurement."], "structure": {"cell": {"a": 4.569, "c": 9.356}, "sites": [["La", "1a", 0, 0, 0], ["Y", "1d", "1/3", "2/3", 0.5], ["Pt", "2g", 0, 0, 0.344], ["Pt", "2h", "1/3", "2/3", 0.1762], ["Sn", "2i", "2/3", "1/3", 0.2595]], "relaxed_in": "r²SCAN", "starting_structure": "a calculated one from the Open Quantum Materials Database"}, "values": {"unscreened_plasma_energy_of_free_electrons_eV": 4.82, "least_unscreened_plasma_energy_over_polarisations_eV": 3.21, "polarisation_of_plasmon_and_onset": "across c", "lowest_plasmon_eV": 12.81, "interband_onset_eV": null, "reflectance_percent": {"450 nm": 36, "550 nm": 37, "633 nm": 46, "650 nm": 48}, "permittivity_at_633_nm": {"ε1": -1.6, "ε2": 9.3}, "interband_ε2": {"0.5 eV": 57, "0.75 eV": 40, "1 eV": 31, "1.25 eV": 16, "1.5 eV": 11, "2 eV": 8.9, "3 eV": 9.4, "5 eV": 9.0}, "plasmonic_quality_−ε1/ε2_at_633_nm": 0.17, "colour_CIELAB": {"L*": 69, "a*": 6, "b*": 4, "C*": 7}, "sunlight_absorbed_by_an_opaque_piece_percent": 43, "daylight_through_a_10_nm_film_percent": 45, "width_of_hyperbolic_range_eV": 0.0, "absorption_of_a_small_sphere_in_water_um2_per_um3": {"400 to 700 nm": 21, "700 to 1350 nm": 7.7}, "mean_interband_ε2_from_800_to_2500_nm": 30}, "ground_state": {"method": "r²SCAN", "program": "dft", "energy_above_hull_meV_per_atom": 39, "magnetic_order": "none"}, "notes_on_the_results": {"notes": ["The free electrons' plasma energy is 4.82 eV (5.4 across c and 3.2 along c). The plasmon is given for light polarised across c, where the crystal conducts best. That polarisation's ε₁ first rises through zero at 2.16 eV, but with an ε₂ of 8.0 that is too damped to count as a plasmon. The lowest zero that is sharp, or has little loss, is the plasmon at 12.81 eV.", "Up to 8 eV, the mean ε₂ of the transitions between bands has a local peak of 11 at 3.9 eV. For light polarised across c, the ε₂ of the transitions between bands is already over 1 at 0.3 eV, the lowest energy that is looked at, so no onset is given. A clear window, in which it stays under 1 just above the plasmon, is looked for only where the plasmon lies under 5 eV.", "At 633 nm, by axis, ε is −3.2 + 8.4i across c and 1.6 + 11i along c. Depending on the polarisation, it reflects 49% across c and 41% along c, a contrast of 8 points.", "The absorption of a small sphere of it in water has no strong, clear peak between 0.5 and 5 eV, but rises to 44 μm² per μm³ by 5 eV. The sphere's plasmon needs ε₁ near −3.5 and a small ε₂.", "From 5.58 eV to 6.55 eV, ε₁ is negative for one polarisation and positive for another, and that is the widest of several such stretches. But to count as hyperbolic it has to be larger in size than ε₂ in both, and no such range is 0.05 eV wide. Within that stretch it comes nearest at 6.16 eV, where ε is −2.4 + 7.2i across c and 1.2 + 7.0i along c."]}, "run_times": {"this_property": ["r²SCAN single point with independent-particle optics (8 atoms, 500 k-points, 148 bands, k·p interpolation between the k-points): 1.7 min on 4 vCPUs (AMD EPYC)."]}}